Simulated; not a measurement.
{"formula": "LaAg2Zn", "space_group": "Fm-3m", "property": "relaxed structure and formation energy", "method": {"name": "r²SCAN", "program": "dft", "known_error": "On alloys and other crystals with few anions or none in our tests, it missed measured formation enthalpies by 0.05 eV per atom and volumes by 1.5% on average. Its competing phases and elements may have used any of our builds. Put on one zero, their energies agreed within 0.13 meV per atom in nine of ten, but about one magnetic run in fifty ended in another state."}, "notes": ["A learned potential took the relaxation's first steps, and DFT finished it. No distortion of lower symmetry was looked for, except any that an order of spins or orbitals brings, so the crystal may be unstable against one.", "The hull is built from a list of measured and predicted phases of these elements, in the same method. Most of those were relaxed by a learned potential and then loosely by DFT, which in a few left the potential's cell as it was.", "In our tests the cohesive energies of 22 transition metals missed by 0.4 eV per atom on average, and a compound carries its elements' errors in proportion.", "The states at the Fermi level are averaged over about 0.1 eV.", "The formation energy is relative to double hcp La, fcc Ag and hcp Zn.", "Our list of phases has no other structure of this formula, so none was compared."], "values": {"formation_energy_eV_per_atom": -0.16, "energy_above_hull_meV_per_atom": 146, "cohesive_energy_eV_per_atom": 2.95, "band_gap_eV": 0.0, "states_at_fermi_level_per_eV_per_atom": 1.11, "unenhanced_sommerfeld_coefficient_mJ_per_K2_per_mol_of_atoms": 2.61, "density_g_per_cm3": 7.9, "volume_Å3_per_atom": 22.08, "magnetic_order": "none", "dimensions_of_bonding": 3, "is_polar": false, "nearest_neighbours_Å": {"Ag–Zn": 3.06, "La–Ag": 3.06}, "neighbours": {"La": "8 Ag at 3.06 Å and 6 Zn at 3.53 Å", "Ag": "4 La at 3.06 Å, 4 Zn at 3.06 Å and 6 Ag at 3.53 Å", "Zn": "8 Ag at 3.06 Å and 6 La at 3.53 Å"}, "lowest_mixture_of_other_formulas": [{"formula": "La14Ag51", "space_group": "P-6", "share_of_atoms": 0.503, "formation_energy_eV_per_atom": -0.253, "structure_is_from": "the Materials Project"}, {"formula": "LaAgZn", "space_group": "Imm2", "share_of_atoms": 0.317, "formation_energy_eV_per_atom": -0.352, "structure_is_by_analogy": true}, {"formula": "LaZn4", "space_group": "Cmcm", "share_of_atoms": 0.18, "formation_energy_eV_per_atom": -0.372, "structure_is_from": "the Materials Project"}], "energy_above_that_mixture_meV_per_atom": 146}, "structure": {"cell": {"a": 7.069}, "sites": [["La", "4a", 0, 0, 0], ["Ag", "8c", 0.25, 0.25, 0.25], ["Zn", "4b", 0.5, 0.5, 0.5]], "relaxed_in": "r²SCAN", "before_relaxation": {"source": "a guess, made by putting other elements into a known structure and scaling its cell", "space_group": "Fm-3m", "cell": {"a": 7.056}, "sites": [["La", "4a", 0, 0, 0], ["Ag", "8c", 0.25, 0.25, 0.25], ["Zn", "4b", 0.5, 0.5, 0.5]]}}, "notes_on_the_results": {"notes": ["The relaxed crystal is itself among the listed phases, one built by analogy.", "No lower state came from starting with parallel or opposed spins."]}, "run_times": {"relaxation_and_ground_state": ["The learned potential PET-MAD, first guess at the structure, which DFT may not use (4 atoms): 12 s on 4 vCPUs (AMD EPYC).", "r²SCAN single point, 9 runs: from 3 s (4 atoms, 432 k-points, light settings) to 9 s (4 atoms, 7×7×7 k-mesh, spin-polarised, light settings) on 4 vCPUs, summing to 54 s.", "r²SCAN relaxation, 2 runs (4 atoms): 10 s (432 k-points, 5 steps) and 16 s (13×13×13 k-mesh, 4 steps) on 4 vCPUs (Intel Xeon).", "r²SCAN single point with band energies (4 atoms, 8×8×8 k-mesh, bands at 96 k-points): 8 s on 4 vCPUs (Intel Xeon).", "Together these used 6.7 vCPU-minutes."]}}